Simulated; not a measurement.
{"formula": "Sr2YGaS5", "space_group": "Cmc2_1", "property": "surface energy and band edges", "of": {"face": "(0 2 1)", "terminations": ["S, with Sr2S at 0.98 Å beneath it as cut", "S, with S at 0.22 Å and Sr at 1.05 Å beneath it as cut"]}, "method": {"name": "r²SCAN on a slab", "program": "dft"}, "notes": ["The cut breaks 15.0 Sr–S (2.98 to 3.48 Å) bonds per nm², for the two new faces together.", "The slab's two sides differ, so its energy and stress are their means, and any pair of numbers is in the order of the terminations.", "The slab is bare and stoichiometric. A learned potential (PET-OMat) chose its cut.", "The remaining notes are on the crystal's structure and ground state.", "The gap in r²SCAN is typically 20 to 30% too narrow, by our tests."], "caution": "Some of these results are doubtful; see the notes after them.", "values": {"mean_surface_energy_J_per_m2": null, "ionisation_energy_eV": null, "electron_affinity_eV": null}, "structure": {"cell": {"a": 3.94, "b": 17.787, "c": 12.364}, "sites": [["Sr", "4a", 0, 0.1158, 0], ["Sr", "4a", 0, 0.126, 0.3568], ["Y", "4a", 0, 0.2069, 0.6545], ["Ga", "4a", 0, 0.4439, 0.2515], ["S", "4a", 0, 0.0438, 0.6482], ["S", "4a", 0, 0.2935, 0.0069], ["S", "4a", 0, 0.319, 0.3097], ["S", "4a", 0, 0.3542, 0.6755], ["S", "4a", 0, 0.4975, 0.9094]], "relaxed_in": "r²SCAN", "starting_structure": "a calculated one from the Alexandria database", "slab": {"atoms": 54, "thickness_A": 21.7, "surface_cell": {"a": 3.94, "b": 15.36, "gamma": 82.6}}}, "ground_state": {"method": "r²SCAN", "program": "dft", "energy_above_hull_meV_per_atom": 19, "magnetic_order": "none"}, "notes_on_the_results": {"notes": ["As cut, the slab has an electric field inside, from a polar cut or from charge that passes between its sides, and it wasn't relaxed. Another termination of this face needn't have one. Such a field tilts a slab's levels, and makes its energy depend on its thickness. So its figures are unreliable, and none is given as a value."], "on_the_method": {"known_error": "None applies, since it gives no value."}}, "run_times": {"this_property": ["The learned potential PET-OMat, first guess at the structure, which DFT may not use (18 atoms): 10 s on 4 vCPUs (Intel Xeon).", "The learned potential PET-OMat, screening and relaxations of candidate slabs, 4 runs (at most 128 atoms): from 52 s (1 face) to 8.0 min (15 faces) on 16 vCPUs (AMD EPYC), summing to 12 min.", "r²SCAN relaxation in a fixed cell, 4 runs (cell with vacuum): from 28 s (36 atoms, 10 k-points, 6 steps) to 3.6 min (162 atoms, 2 k-points, 7 steps) on 16 vCPUs (AMD EPYC), summing to 5.7 min.", "r²SCAN single point, 20 runs: from 14 s (18 atoms, 52 k-points) to 8.5 min (108 atoms, 28 k-points, cell with vacuum) on 16 vCPUs (AMD EPYC), summing to 34 min.", "r²SCAN single point, 4 runs: from 21 s (18 atoms, 48 k-points) to 31 s (36 atoms, 4 k-points, cell with vacuum) on 4 vCPUs, summing to 1.8 min.", "r²SCAN single point with band energies, 2 runs (cell with vacuum): 95 s (54 atoms, 12 k-points, bands at 21 k-points) and 7.4 min (162 atoms, 4 k-points, bands at 12 k-points) on 16 vCPUs (AMD EPYC).", "r²SCAN single point with band energies, 2 runs (18 atoms, bands at 1 k-point): 17 s (20 k-points) and 19 s (24 k-points) on 4 vCPUs (AMD EPYC).", "HSE06 single point, 3 runs: from 23 s (18 atoms, 24 k-points) to 2.2 min (108 atoms, 1 k-point, cell with vacuum) on 16 vCPUs (AMD EPYC), summing to 3.8 min.", "Together these used 17 vCPU-hours.", "These runs were for 6 cuts of its faces together."]}}